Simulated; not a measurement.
{"formula": "Hg2GeSiAs4", "space_group": "I-4", "property": "lattice thermal conductivity", "of": {"temperature_K": 300}, "method": {"name": "the phonons' Boltzmann equation with three-phonon, four-phonon and isotope scattering but none by electrons, and wave-like tunnelling between branches, on forces from r²SCAN+rVV10", "program": "The DFT code, phono3py 4.13 and FourPhonon 1.3, with our own scripts for the force constants", "known_error": "In our test of r²SCAN near 300 K on 44 crystals that are bonded in three dimensions, it lay typically 13% above single crystals' measured values and 50% above polycrystals', and one in ten was off by a factor of 2. None of those was a metal or a magnet, or held hydrogen."}, "notes": ["Ge and Si are ordered here on sites with like surroundings, over which a real sample may mix them at random. The conductivity is the ordered model's. Scattering by disorder is left out, so the disordered alloy's may be several times lower, above all where it mixes unlike masses.", "The conductivity is a mean over directions, for the perfect lattice as it is at 0 K, whether or not that survives to this temperature.", "The force constants were fitted to the forces in 178 randomly displaced supercells, without the long-range forces of Born charges, which need a gap.", "The strongest bonds set the cubic forces' share, which says little of a loosely held atom.", "The carriers' medians are weighted by the heat that each mode carries, and that of the free path needn't be the product of the other two. These medians follow whichever modes still carry the heat, so more scattering can raise them.", "Branches are counted from the lowest at each wavevector.", "The phonons' mesh has 1,210 wavevectors, and a listed mode's share of the heat is that of all its equivalent wavevectors together. The modes nearest Γ also stand for the longer waves that the mesh misses, so their shares, and those of the lowest frequencies, depend on the mesh. The four-phonon rates are sampled at random, so the lifetime and share of a mode that is scattered mostly that way can be far off.", "Tunnelling between branches is in the conductivity, and is left out of the shares of the heat and of the medians.", "The grains' walls are taken to scatter every phonon. The values by axis within one grain have the bulk crystal's tunnelling.", "An element's sites are numbered in the order in which the structure lists them.", "The heat capacity and the diffusivity too are the vibrations' alone.", "The supercells' electrons are smeared by 0.2 eV, which weakens any anomaly that comes from the Fermi surface.", "Wavevectors q are in the reciprocal axes of the conventional cell.", "The values leave out spin–orbit coupling."], "caution": "Some of these results are doubtful; see the notes after them.", "structure": {"cell": {"a": 5.916, "c": 11.156}, "sites": [["Hg", "2a", 0, 0, 0], ["Hg", "2c", 0, 0.5, 0.25], ["Ge", "2b", 0, 0, 0.5], ["Si", "2d", 0, 0.5, 0.75], ["As", "8g", 0.2171, 0.2558, 0.6277]], "relaxed_in": "r²SCAN+rVV10", "starting_structure": "a calculated one from the Open Quantum Materials Database"}, "values": {"conductivity_W_per_m_K": 1.1, "conductivity_by_axis_W_per_m_K": {"a": 1.1, "b": 1.1, "c": 0.95}, "isotopically_pure_conductivity_W_per_m_K": 1.1, "conductivity_in_100_nm_grains_W_per_m_K": 0.78, "conductivity_by_axis_within_one_100_nm_grain_W_per_m_K": {"a": 0.84, "b": 0.84, "c": 0.68}, "frequency_below_which_heat_is_carried_in_100_nm_grains_cm-1": {"50%": 43, "90%": 111}, "percent_of_heat_by_the_lowest_three_branches_in_100_nm_grains": 29, "lattice_thermal_diffusivity_mm2_per_s": 0.67, "isochoric_heat_capacity_MJ_per_m3_K": 1.58, "heat_carriers": {"median_free_path_nm": 14, "median_speed_km_per_s": 1.6, "median_lifetime_ps": 11, "percent_of_heat_capacity_that_carries_half_the_heat": 0.74}, "frequency_below_which_heat_is_carried_cm-1": {"50%": 35, "90%": 105}, "percent_of_heat_by_frequency_cm-1": {"0 to 20": 32, "20 to 40": 25, "40 to 60": 18, "60 to 80": 4, "80 to 100": 8, "100 to 120": 8, "120 to 140": 0, "140 to 160": 1, "over 160": 4}, "percent_of_heat_by_branch": {"1": 19, "2": 15, "3": 8, "4": 11, "5": 16, "6": 5, "7 to 24": 25}, "modes_that_carry_the_most_heat": [{"branch": 2, "at": "q = (1/11, 0, 0)", "equivalent_wavevectors": 4, "frequency_cm-1": 13, "speed_km_per_s": 2.3, "lifetime_ps": 86, "percent_of_heat": 5.4}, {"branch": 1, "at": "q = (1/11, 0, 1/5)", "equivalent_wavevectors": 8, "frequency_cm-1": 12, "speed_km_per_s": 1.4, "lifetime_ps": 82, "percent_of_heat": 4.0}, {"branch": 1, "at": "q = (1/11, 1/11, 0)", "equivalent_wavevectors": 4, "frequency_cm-1": 13, "speed_km_per_s": 1.6, "lifetime_ps": 130, "percent_of_heat": 3.8}, {"branch": 1, "at": "q = (1/11, 0, 0)", "equivalent_wavevectors": 4, "frequency_cm-1": 11, "speed_km_per_s": 2.0, "lifetime_ps": 78, "percent_of_heat": 3.8}, {"branch": 3, "at": "q = (1/11, 0, 0)", "equivalent_wavevectors": 4, "frequency_cm-1": 19, "speed_km_per_s": 3.5, "lifetime_ps": 18, "percent_of_heat": 2.7}, {"branch": 3, "at": "q = (0, 0, 1/5)", "equivalent_wavevectors": 2, "frequency_cm-1": 20, "speed_km_per_s": 3.0, "lifetime_ps": 40, "percent_of_heat": 2.6}, {"branch": 5, "at": "q = (1/11, 1/11, 0)", "equivalent_wavevectors": 4, "frequency_cm-1": 31, "speed_km_per_s": 3.4, "lifetime_ps": 18, "percent_of_heat": 2.3}, {"branch": 2, "at": "q = (0, 0, 1/5)", "equivalent_wavevectors": 2, "frequency_cm-1": 14, "speed_km_per_s": 2.0, "lifetime_ps": 69, "percent_of_heat": 2.2}], "heat_capacity_weighted_anharmonic_linewidth_percent_of_frequency": 2.8, "cubic_forces_at_classical_thermal_displacements_percent_of_harmonic": 19, "four_phonon_percent_of_heat_carrying_phonons_scattering": 35, "tunnelling_percent_of_conductivity": 7}, "ground_state": {"method": "r²SCAN+rVV10", "program": "dft", "energy_above_hull_meV_per_atom": 47, "magnetic_order": "none"}, "notes_on_the_results": {"notes": ["In r²SCAN+rVV10 the crystal has no gap, or one of under 0.1 eV. Heat that electrons carry, which is most of a good metal's, is left out, and so is their scattering of phonons. In our test, InAs, InSb and black phosphorus, whose calculated gaps are under 0.1 eV, came within 13% of their measured conductivities. Cu, TiC and θ-TaN came within 15% of the lattice's part in published calculations that have that scattering, but W was 4 times as high. Al was about 2 to 3.5 times as high as published even without it. TiN, HfN, TaC and NbC, which were checked for their high values, were 4 to 9 times as high as published lattice parts.", "The conductivity would be 73% higher without four-phonon scattering, and unchanged in the relaxation-time approximation. The rise without four-phonon scattering is more than those collisions' share suggests, partly since it rests on modes with little other scattering, which are sampled coarsely.", "Our own correction for the longest sound waves, which phono3py's mesh samples poorly, gives 13% of the conductivity.", "Tunnelling isn't calculated again for the mean values without four-phonon scattering, with one isotope of each element and in grains, but is held at 0.08 W/(m K).", "By the fitted force constants, the lowest optical mode at Γ is 25 cm⁻¹, moving the atoms mostly perpendicular to c, with 77% of its kinetic energy on Hg (40% on Hg2 and 37% on Hg1) and 20% on As; and the lowest mode of the waves that double the cell, at the zone-boundary point q = (0, 0, 1), is 20 cm⁻¹, moving the atoms mostly perpendicular to c, with 82% of its kinetic energy on Hg (42% on Hg2 and 40% on Hg1) and 18% on As. Under 40 cm⁻¹ the fit can be off by tens of cm⁻¹, and can hide a weak instability.", "A separate calculation of its harmonic spectrum, by frozen waves, found no imaginary mode at its own wavevectors.", "The remaining notes are on the crystal's structure and ground state.", "The ground state's bands, in r²SCAN+rVV10, touch or overlap only slightly, and that functional can close a real gap."]}, "run_times": {"this_property": ["Drawing of randomly displaced supercells: 2 s on 4 vCPUs (AMD EPYC).", "r²SCAN+rVV10 single point, 182 runs: from 15 s (24 atoms, 32 k-points) to 67 s (40 atoms, 60 k-points) on 16 vCPUs, summing to 89 min.", "phono3py and FourPhonon, phonon Boltzmann transport with three-phonon scattering and randomly sampled four-phonon processes, after a fit of force constants to given forces (8 atoms, 1,210 three-phonon q-points): 1.9 min on 16 vCPUs (AMD EPYC).", "Together these used 24 vCPU-hours."]}}